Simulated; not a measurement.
{"material": "amorphous SiO₂/largely crystalline HfO₂ with an oxide layer of 50% Po and 50% Y, at 3.6×10¹⁴ cations/cm²", "family": "thinner and thicker dipole layers between amorphous silica and largely crystalline hafnia", "design": {"dopant": "Y", "codopant": "Po", "share": 50, "cations": 4}, "added_cations_1e14_per_cm2": {"Po": 1.81, "Y": 1.81}, "method": "Learned potentials made this structure. NEP89 quenched the two films, and PET-MAD relaxed them, and then, with every mass set to 25 u, melted the middle of the stack at 5000 K, held it at 3200 K for 4.5 ps, cooled it to 1400 K in 9 ps and then to 100 K, and relaxed it. r²SCAN at 500 eV (PAW, Γ point, dipole correction) then relaxed it for up to 12 steps, towards 0.12 eV/Å. Atoms tagged 0 stayed where the potentials put them, and those tagged 2 moved as one body. The undoped stacks' and crystalline oxides' values were calculated beforehand in the DFT code, with the same PAW files. A threshold shift is the vacuum step of a blank, which is the same stack with a layer of HfO₂, less this stack's. The blank's layer has as many cations as this one. What HSE06 adds to the blank is taken from a blank with eight. No cell was tested for whether bonds still join the silica to the hafnia.", "check_against_measurements": "At this dose the method failed its check. With La, Al and Y, mean shifts from the blank were 0.165 V off, where predicting no shift gives 0.166, though the three came out in the measured order. From the stack with no layer, which wasn't the check's zero, they were 0.05 V off. The measured values were interpolated or scaled from other doses, and the other elements and quantities are unchecked at this one. No measured shift was compared for Po. Measured with Y alone, in other stacks: −0.14 V for 0.1 nm of its oxide, and −0.22 V for 0.7 nm (Zheng et al., IEEE Transactions on Electron Devices, 2022).", "limits": "There is no silicon channel, gate metal or fixed charge, and the layer was put at the interface by hand. The potentials have no explicit long-range electrostatics. PET-MAD's energies favour large dipoles more than r²SCAN's do, so it probably exaggerates differences between layers. The slab's free faces can set its gap. The melt's height is fixed by an assumed volume for each oxide, which the added thickness mostly repeats.", "note": "This is one small glass. Its step scatters from glass to glass by 0.6 to 1.2 V, depending on the layer, so only the mean of many is a prediction. A state's shares are as the DFT code divides it among the atoms, and another division would give other shares.", "zero_of_the_shifts": "The blank only adds HfO₂ to HfO₂, which should shift nothing, yet its vacuum step lies 0.21 ± 0.05 V from that of the stack with no layer, for an unknown cause. So the zero of these shifts is unsure by about that much, and those from the blank were mostly more negative than the measured ones.", "threshold_shift_of_all_cells_V": {"mean": -0.517, "standard_error": 0.073, "cells": 127, "mean_from_the_stack_with_no_layer": -0.297}, "r2SCAN": {"vacuum_step_hafnia_less_silica_eV": 0.227, "slab_gap_eV": 2.665, "highest_filled_state_shares": {"O": 0.95, "Si": 0.0, "Hf": 0.05, "Po": 0.0, "Y": 0.0}, "lowest_empty_state_shares": {"O": 0.47, "Si": 0.05, "Hf": 0.01, "Po": 0.47, "Y": 0.0}, "threshold_shift_V": -1.476, "largest_force_left_eV_per_angstrom": 0.175, "dopants": {"Po": {"effective_coordination_number": 3.72, "oxygen_bond_angstrom": 2.058, "share_of_its_oxygens_on_Si": 0.57, "share_of_its_oxygens_on_Hf": 0.43}, "Y": {"effective_coordination_number": 5.68, "oxygen_bond_angstrom": 2.267, "share_of_its_oxygens_on_Si": 0.6, "share_of_its_oxygens_on_Hf": 0.5}}, "Si_O_Si_bridges": 41, "oxygens_on_one_Si": 13, "O_O_bonds": 0}, "structure_from_the_learned_potentials": {"cell_angstrom": [10.5, 10.5, 28.0], "elements": "O O O O O O O O O O Si O O Si O Si O Si Si Si O O Si O Si Si O O O O O O O O O Si Si Si Si O O O O Si Si Si Si O O O O O O Si O Si Si Si O Si Si O O O Si O O O O O O O Hf O O Hf O O O Hf Hf O Hf O Hf Hf Hf Hf O Hf O O Hf O O O Hf Hf Hf O O O O O O O O O O O O Hf Hf O Hf Hf O O O Hf O O Hf O O O O O Hf O O O O O O Hf O O Hf O O O O Hf Po O O O Po O Y O O Y O", "tags": "00000010100110011001011100111000000101111111001101010010101110101011111111121122221111221121212211222221111222121122121111112121212212212211222211111111111", "positions_angstrom": [[5.554, 1.892, 6.219], [6.562, 4.452, 5.71], [10.26, 9.547, 7.656], [0.335, 1.472, 8.775], [4.855, 10.169, 7.583], [3.696, 0.195, 5.242], [5.541, 5.085, 12.201], [0.95, 10.071, 5.329], [9.779, 6.818, 13.083], [6.982, 8.707, 7.684], [5.445, 3.518, 6.513], [3.195, 8.487, 10.856], [5.049, 1.471, 11.1], [2.313, 3.588, 6.146], [0.058, 5.784, 7.922], [3.451, 7.245, 9.578], [1.094, 5.613, 15.168], [0.138, 5.9, 6.307], [1.889, 1.726, 8.378], [4.256, 8.266, 12.344], [4.656, 7.613, 8.488], [1.987, 7.143, 8.923], [10.451, 4.48, 15.307], [7.688, 3.772, 10.007], [2.177, 0.62, 5.702], [10.296, 10.442, 8.984], [3.462, 4.126, 16.956], [2.572, 0.651, 11.594], [7.417, 3.554, 12.824], [8.821, 9.131, 5.625], [3.919, 3.954, 6.055], [5.776, 3.847, 8.103], [0.394, 7.495, 5.957], [2.238, 0.575, 7.311], [6.264, 9.827, 5.443], [5.675, 10.493, 11.329], [7.304, 8.705, 6.071], [3.493, 1.841, 10.917], [0.757, 6.106, 9.334], [8.956, 5.014, 15.474], [8.895, 10.398, 9.741], [6.11, 5.823, 9.755], [2.248, 5.402, 12.702], [2.61, 4.864, 11.247], [7.601, 5.665, 6.153], [6.919, 4.729, 8.907], [8.377, 3.441, 11.499], [4.704, 9.805, 12.461], [7.612, 5.646, 7.775], [3.651, 5.92, 10.476], [9.173, 5.46, 5.706], [9.141, 1.997, 11.504], [2.057, 3.175, 7.694], [10.387, 9.056, 6.113], [1.027, 9.788, 9.878], [5.102, 0.3, 6.099], [6.246, 6.213, 11.293], [5.566, 8.991, 8.449], [1.415, 4.836, 10.119], [1.936, 9.697, 11.184], [6.32, 4.564, 13.552], [7.103, 7.134, 5.616], [5.498, 7.592, 11.617], [1.957, 2.213, 5.28], [9.364, 6.184, 11.685], [1.336, 4.87, 5.796], [5.764, 9.645, 9.939], [9.527, 4.571, 11.628], [3.154, 3.321, 11.442], [10.234, 6.783, 10.407], [3.109, 1.675, 9.391], [7.057, 0.166, 12.125], [5.096, 2.938, 17.377], [1.07, 1.097, 15.753], [6.775, 6.799, 17.004], [1.464, 7.189, 21.225], [9.805, 0.573, 13.816], [1.627, 4.362, 18.59], [8.463, 5.824, 22.701], [10.214, 4.524, 22.33], [4.966, 1.94, 21.228], [4.966, 5.821, 22.697], [10.436, 5.446, 18.67], [7.884, 9.579, 18.128], [1.886, 2.699, 17.178], [9.818, 10.142, 15.577], [6.712, 9.773, 22.327], [6.716, 4.528, 22.328], [3.096, 6.673, 16.833], [6.804, 0.62, 18.613], [6.712, 8.3, 20.935], [5.026, 1.778, 19.104], [1.463, 1.938, 21.229], [1.564, 6.867, 19.095], [1.462, 8.629, 22.75], [8.462, 0.571, 22.705], [6.578, 8.198, 18.459], [8.456, 2.826, 17.277], [10.212, 9.775, 22.328], [3.215, 3.05, 20.944], [10.214, 3.05, 20.942], [8.461, 8.63, 22.747], [4.967, 3.38, 22.754], [0.838, 8.697, 15.481], [10.187, 6.795, 17.262], [5.054, 6.916, 19.11], [6.8, 4.067, 17.052], [4.96, 0.571, 22.7], [10.214, 8.3, 20.938], [3.214, 8.302, 20.938], [6.884, 5.99, 14.138], [8.463, 7.188, 21.223], [3.343, 5.57, 18.566], [1.142, 9.163, 12.426], [4.963, 7.189, 21.223], [3.215, 4.524, 22.33], [1.786, 1.697, 18.915], [1.464, 5.82, 22.698], [3.589, 1.502, 17.008], [6.856, 5.337, 18.648], [8.522, 8.676, 15.206], [5.041, 4.387, 18.868], [1.485, 7.801, 17.175], [0.002, 3.635, 16.766], [8.464, 3.381, 22.755], [9.139, 1.107, 16.625], [10.211, 5.772, 20.742], [2.349, 3.184, 15.016], [8.464, 1.938, 21.23], [5.19, 9.712, 18.539], [1.463, 3.378, 22.758], [3.206, 0.522, 20.743], [8.268, 1.949, 19.068], [3.214, 5.773, 20.744], [10.209, 0.522, 20.745], [3.328, 0.296, 18.628], [4.963, 8.629, 22.751], [6.711, 0.523, 20.744], [8.074, 6.777, 15.464], [2.092, 9.438, 18.023], [1.461, 0.57, 22.702], [6.715, 5.773, 20.74], [6.716, 3.051, 20.941], [3.212, 9.776, 22.328], [1.216, 1.909, 13.915], [7.808, 6.545, 11.471], [8.102, 7.002, 19.179], [10.326, 3.365, 14.113], [9.033, 10.491, 11.873], [5.232, 3.976, 14.57], [1.228, 7.382, 13.696], [3.52, 7.59, 13.549], [6.617, 1.644, 16.927], [3.358, 5.113, 14.869], [8.694, 4.446, 18.671]]}, "structure_after_r2SCAN": {"cell_angstrom": [10.5, 10.5, 28.0], "elements": "O O O O O O O O O O Si O O Si O Si O Si Si Si O O Si O Si Si O O O O O O O O O Si Si Si Si O O O O Si Si Si Si O O O O O O Si O Si Si Si O Si Si O O O Si O O O O O O O Hf O O Hf O O O Hf Hf O Hf O Hf Hf Hf Hf O Hf O O Hf O O O Hf Hf Hf O O O O O O O O O O O O Hf Hf O Hf Hf O O O Hf O O Hf O O O O O Hf O O O O O O Hf O O Hf O O O O Hf Po O O O Po O Y O O Y O", "tags": "00000010100110011001011100111000000101111111001101010010101110101011111111121122221111221121212211222221111222121122121111112121212212212211222211111111111", "positions_angstrom": [[5.554, 1.892, 6.219], [6.562, 4.452, 5.71], [10.26, 9.547, 7.656], [0.335, 1.472, 8.775], [4.855, 10.169, 7.583], [3.696, 0.195, 5.242], [5.6, 5.063, 12.343], [0.95, 10.071, 5.329], [9.827, 6.847, 13.073], [6.982, 8.707, 7.684], [5.445, 3.518, 6.513], [3.259, 8.49, 10.832], [5.082, 1.51, 11.06], [2.313, 3.588, 6.146], [0.058, 5.784, 7.922], [3.46, 7.241, 9.565], [1.679, 5.831, 15.139], [0.138, 5.9, 6.307], [1.889, 1.726, 8.378], [4.344, 8.299, 12.294], [4.656, 7.613, 8.488], [1.996, 7.172, 8.911], [11.006, 4.742, 15.332], [7.798, 3.776, 9.934], [2.177, 0.62, 5.702], [10.296, 10.442, 8.984], [4.098, 4.29, 16.847], [2.629, 0.648, 11.565], [7.571, 3.497, 12.714], [8.821, 9.131, 5.625], [3.919, 3.954, 6.055], [5.776, 3.847, 8.103], [0.394, 7.495, 5.957], [2.238, 0.575, 7.311], [6.264, 9.827, 5.443], [5.755, 10.549, 11.304], [7.304, 8.705, 6.071], [3.524, 1.86, 10.886], [0.779, 6.124, 9.312], [9.604, 5.487, 15.501], [9.03, 10.274, 9.915], [6.108, 5.75, 9.82], [2.177, 5.539, 12.532], [2.597, 4.885, 11.166], [7.601, 5.665, 6.153], [6.919, 4.729, 8.907], [8.537, 3.427, 11.398], [4.798, 9.825, 12.422], [7.612, 5.646, 7.775], [3.689, 5.9, 10.414], [9.173, 5.46, 5.706], [9.301, 1.995, 11.424], [2.057, 3.175, 7.694], [10.387, 9.056, 6.113], [1.174, 9.836, 9.737], [5.102, 0.3, 6.099], [6.289, 6.157, 11.352], [5.566, 8.991, 8.449], [1.446, 4.814, 10.001], [1.981, 9.714, 11.094], [6.585, 4.484, 13.566], [7.103, 7.134, 5.616], [5.568, 7.563, 11.604], [1.957, 2.213, 5.28], [9.434, 6.183, 11.671], [1.336, 4.87, 5.796], [5.793, 9.665, 9.924], [9.653, 4.58, 11.586], [3.151, 3.341, 11.414], [10.284, 6.806, 10.401], [3.129, 1.692, 9.365], [7.134, 0.27, 12.072], [5.81, 3.132, 17.118], [1.697, 1.187, 15.621], [7.459, 7.026, 16.781], [2.26, 7.293, 21.096], [10.265, 0.738, 13.751], [2.378, 4.466, 18.54], [9.259, 5.928, 22.572], [11.01, 4.628, 22.201], [5.762, 2.044, 21.099], [5.762, 5.925, 22.568], [11.181, 5.545, 18.583], [8.573, 9.767, 17.693], [2.574, 2.843, 17.111], [10.33, 10.265, 15.536], [7.508, 9.877, 22.198], [7.512, 4.632, 22.199], [3.815, 6.808, 16.668], [7.512, 0.772, 18.469], [7.508, 8.404, 20.806], [5.779, 1.928, 18.93], [2.259, 2.042, 21.101], [2.414, 7.0, 18.973], [2.258, 8.733, 22.622], [9.258, 0.675, 22.576], [7.359, 8.35, 18.279], [9.148, 3.007, 17.231], [11.008, 9.879, 22.199], [4.011, 3.154, 20.815], [11.01, 3.154, 20.813], [9.257, 8.734, 22.618], [5.763, 3.485, 22.626], [1.331, 8.835, 15.427], [10.99, 6.987, 17.322], [5.843, 7.034, 18.954], [7.551, 4.264, 16.886], [5.756, 0.675, 22.571], [11.01, 8.404, 20.809], [4.01, 8.406, 20.809], [7.182, 5.923, 14.041], [9.259, 7.292, 21.094], [4.084, 5.715, 18.461], [1.111, 9.159, 12.272], [5.759, 7.293, 21.095], [4.011, 4.628, 22.201], [2.531, 1.803, 18.807], [2.26, 5.924, 22.57], [4.272, 1.686, 16.858], [7.577, 5.505, 18.51], [9.01, 8.905, 14.798], [5.782, 4.516, 18.667], [2.229, 7.965, 17.08], [0.643, 3.914, 16.765], [9.261, 3.485, 22.626], [9.864, 1.378, 16.46], [11.007, 5.876, 20.614], [2.797, 3.419, 14.929], [9.26, 2.042, 21.101], [5.949, 9.848, 18.439], [2.259, 3.482, 22.629], [4.002, 0.627, 20.615], [9.029, 2.025, 18.946], [4.01, 5.877, 20.615], [11.005, 0.626, 20.616], [4.117, 0.46, 18.502], [5.759, 8.733, 22.622], [7.507, 0.627, 20.615], [8.484, 6.987, 15.051], [2.902, 9.591, 17.876], [2.257, 0.674, 22.573], [7.511, 5.877, 20.612], [7.512, 3.155, 20.812], [4.008, 9.88, 22.2], [1.589, 2.159, 13.897], [7.862, 6.475, 11.447], [8.835, 7.174, 19.019], [10.696, 3.6, 14.2], [9.14, 10.558, 12.035], [5.689, 3.875, 14.736], [1.373, 7.459, 13.644], [3.651, 7.608, 13.516], [7.346, 1.82, 16.799], [3.861, 5.332, 14.875], [9.392, 4.589, 18.635]]}, "run_times": ["melt and quench of 2 cells with the learned potential PET-MAD, 64 runs (155 atoms): 2,011 to 4,575 s each on 4 vCPUs (AMD EPYC, Intel Xeon).", "r²SCAN relaxation, 128 runs (155 atoms): 317 to 1,698 s each on 16 vCPUs (AMD EPYC, Intel Xeon).", "HSE06 single point, 4 runs (155 atoms): 602 to 861 s each on 16 vCPUs (AMD EPYC)."]}